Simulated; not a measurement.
{"formula": "SrCa2Ga2", "space_group": "P4/mbm", "property": "orbital make-up of the electronic states", "method": {"name": "r²SCAN, with Löwdin's projections of the states", "program": "our DFT code", "known_error": "In our tests on 61 crystals, our DFT code and VASP agreed within 0.05 eV on a centre and 1 point on a share nine times in ten, but another choice of orbitals often changes a share by 10 to 60% of itself, and typically moves a centre by 0.1 eV, or by 0.3 for an early metal's d and 0.7 for a metal's p."}, "notes": ["Our DFT code projects the states on free atoms' orbitals, made orthogonal by Löwdin's method, and our own script averages over energy, so counts and shares are approximate.", "A shell's centre is the mean energy of the middle 80% of its filled states, over all its element's atoms, and its marks are the means around their 10% and 90% points. Its count includes its share of the bonds, so a formally empty shell has one too.", "Energies are from the Fermi level, and states are counted down to −17 eV. A shell may have gaps between its marks, so its centre is a mean and needn't be a level. Weight in a distant band can pull a mark far out, and the centre too.", "Densities of states are of both spins, and are converged to about 5%, except beside narrow peaks and in dips. Those at the Fermi level are averaged over about 0.1 eV, so beside a steep edge they take in its tail.", "The rest of the states lies in shells that aren't named, such as most elements' outer s, or in no orbital, as between the atoms. Most metals' empty p shells aren't projected on, so their neighbours' counts and shares take in part of that weight.", "The empty d shells of Sr and Ca are projected on for the shares, and not for the counts.", "The d shells of Sr and Ca are wide enough to take in part of the neighbours' states, so their weight at the Fermi level can be too high."], "values": {"filled_shells": {"Ga 4s": {"electrons_per_atom": 1.5, "centre_eV": -5.79, "lower_mark_eV": -7.3, "upper_mark_eV": -2.8}, "Ga 4p": {"electrons_per_atom": 3.0, "centre_eV": -1.34, "lower_mark_eV": -3.9, "upper_mark_eV": -0.3}}, "states_at_the_fermi_level_per_eV_per_atom": 0.6, "mean_states_per_eV_per_atom_in_ranges_from_the_fermi_level": {"−1.5 to 0 eV": 0.69, "−0.3 to 0 eV": 0.57, "0 to 0.3 eV": 0.82, "0 to 1.5 eV": 0.78}, "shares_at_the_fermi_level_percent": {"Ga 4p": 46, "Ca 3d": 26, "Sr 4d": 20, "Ga 4s": 1, "the rest": 7}, "states_at_the_fermi_level_per_eV_per_atom_of_its_element": {"Sr 4d": 0.59, "Ca 3d": 0.38, "Ga 4s": 0.017, "Ga 4p": 0.69}}, "structure": {"cell": {"a": 8.348, "c": 4.306}, "sites": [["Sr", "2a", 0, 0, 0], ["Ca", "4h", 0.1728, 0.6728, 0.5], ["Ga", "4g", 0.3893, 0.8893, 0]], "relaxed_in": "r²SCAN", "starting_structure": "a calculated one from the Alexandria database"}, "ground_state": {"method": "r²SCAN", "program": "our DFT code", "energy_above_hull_meV_per_atom": 82, "magnetic_order": "none"}, "notes_on_the_results": {"notes": ["Within 1.5 eV of the Fermi level the density of states, per eV and atom and averaged over about 0.1 eV, is highest (1.08) at the upper end of that range. Within 1.5 eV of the Fermi level it is lowest (0.47) at +0.80 eV."]}, "run_times": {"this_property": ["Our DFT code, r²SCAN single point with density of states, 2 runs (10 atoms, 200 k-points, 960-point k-mesh for the density of states): 14 to 23 s each on 16 vCPUs.", "Of these, the runs added for the analysis of the shells (methods run: r²SCAN) used 6.1 vCPU-minutes.", "Of these, the runs added for the analysis of the Fermi level (methods run: r²SCAN) used 3.7 vCPU-minutes.", "A calculation may also rest on runs that weren't added for it."]}}